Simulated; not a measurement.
{"formula": "CaWO4", "space_group": "I4_1/a", "property": "point defect", "of": {"defect": "interstitial H"}, "method": {"name": "HSE06 supercell at one k-point, with the atoms held where r²SCAN left them after a search in PBEsol, and corrected for its size", "program": "VASP 6.6.1, with our DFT code for the band gap and the permittivities, and pydefect 0.10.1 for the correction", "known_error": "Hydrogen's levels were 0.09 eV from measured ones on average in eight semiconductors, though in wide gaps it came out deep where a shallow state is also seen."}, "notes": ["Charges from +1 to −1 were calculated, in a supercell of 60 atoms whose images lie 10.0 Å apart. There, at one mean-value k-point, away from Γ, VASP relaxed twelve defect structures with PBEsol, and then, with r²SCAN, the best at each charge that the defect held. A relaxation stops, often at its first step in the second functional, once it is predicted to gain under 4 meV more in the first or 8 meV in the second, and that gain is counted. One that runs out of steps may have up to 50 meV left. The size correction (after Kumagai and Oba) uses a static permittivity of 9.3 to 10.9 by axis.", "Only its likeliest places were calculated, so a lower one may have been missed. Only the nearest neighbours are listed, so longer bonds may be left out.", "The remaining notes are on the crystal's structure and ground state.", "In a wide-gap oxide of Ti, V, Nb, Ta, Mo or W, the gap in r²SCAN is typically 0 to 15% below the measured edge of absorption, by our tests."], "caution": "Some of these results are doubtful; see the notes after them.", "structure": {"origin_choice": 2, "cell": {"a": 5.243, "c": 11.341}, "sites": [["Ca", "4a", 0, 0.25, 0.125], ["W", "4b", 0, 0.25, 0.625], ["O", "16f", 0.1535, 0.0087, 0.711]], "relaxed_in": "r²SCAN", "starting_structure": "a calculated one from the Materials Project"}, "values": {"host_band_gap_eV": 5.68, "stable_charges": [1, 0, -1], "transition_levels": [{"charges": "+1/0", "above_valence_band_eV": 4.17, "below_conduction_band_eV": 1.52}, {"charges": "0/-1", "above_valence_band_eV": 4.38, "below_conduction_band_eV": 1.31}]}, "ground_state": {"method": "r²SCAN", "program": "our DFT code", "energy_above_hull_meV_per_atom": 0, "magnetic_order": "none"}, "notes_on_the_results": {"notes": ["VASP then ran HSE06 on three of the defect's structures and on the perfect cell, with the atoms held. Those are the states that were stable in r²SCAN or might become so, and the hybrid hasn't tested any other charge. The valence-band top is the perfect cell's highest level, moved by r²SCAN's step from its k-point to the true top, and the gap of 5.7 eV is HSE06's by our DFT code. These values leave out spin–orbit coupling, which narrows the ground state's gap by 0.04 eV.", "As the Fermi level rises through the gap, the defect's charge goes from +1 to 0, then −1. (+1/0) lies 4.17 eV above the valence-band top and 1.52 eV below the conduction-band bottom. (0/−1) lies 4.38 eV above the valence-band top and 1.31 eV below the conduction-band bottom.", "Counting from the valence-band top, the study from r²SCAN's energies, in the same gap, has (+1/−1) at 4.18 eV.", "At a charge of +1, it has 1 O at 1.03 Å. At a charge of 0, with one unpaired electron and 87% of the atoms' spin on one W, it has 1 O at 0.99 Å. At a charge of −1, it has 1 W at 1.69 Å.", "The charge 0 is stable by only 0.10 eV, which is within this method's error, so it may not be stable at all. In such a compound of W, HSE06's gap may be too wide as well as too narrow, and the levels' depths err with it.", "The remaining notes are on the crystal's structure and ground state.", "The crystal's relaxation began in space group C2/c with 12 atoms in the primitive cell, and ended within 0.03 Å of the higher symmetry of space group I4_1/a.", "An estimate puts this formula's other structure higher. It rests on a stored DFT result in our DFT code's r²SCAN+rVV10, shifted by a fit to the scale of our DFT code's r²SCAN. Only the shift depends on a structure that a learned potential relaxed."]}, "run_times": {"this_property": ["Our DFT code, r²SCAN single point, 2 runs (12 atoms): 8 s (60 k-points) and 14 s (245 k-points) on 4 vCPUs (AMD EPYC).", "Our DFT code, HSE06 single point with band energies (12 atoms, 32 k-points, bands at 2 k-points): 32 s on 16 vCPUs (AMD EPYC).", "Our DFT code, r²SCAN single point with band energies (12 atoms, 128 k-points, bands at 4 k-points): 10 s on 4 vCPUs (AMD EPYC).", "Our DFT code, r²SCAN DFPT Γ-point phonons, permittivity and Born charges with their ground state (12 atoms, 60 k-points, 60-point k-mesh for the density and further k-points of its own for the field's response): 18 s on 16 vCPUs (AMD EPYC).", "pydefect, finite-size charge corrections, 14 runs: 2 to 3 s each on 4 vCPUs (AMD EPYC), summing to 30 s.", "Its runs, timed or not, include those on the perfect crystal, and the semilocal search for the defect's structures."]}}